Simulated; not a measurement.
{"formula": "Zr3Ge", "space_group": "P4_2/n", "property": "orbital make-up of the electronic states", "method": {"name": "r²SCAN, with Löwdin's projections of the states", "program": "our DFT code", "known_error": "In our tests on 61 crystals, our DFT code and VASP agreed within 0.05 eV on a centre and 1 point on a share nine times in ten, but another choice of orbitals often changes a share by 10 to 60% of itself, and typically moves a centre by 0.1 eV, or by 0.3 for an early metal's d and 0.7 for a metal's p."}, "notes": ["Our DFT code projects the states on free atoms' orbitals, made orthogonal by Löwdin's method, and our own script averages over energy, so counts and shares are approximate.", "A shell's centre is the mean energy of the middle 80% of its filled states, over all its element's atoms, and its marks are the means around their 10% and 90% points. Its count includes its share of the bonds, so a formally empty shell has one too.", "Energies are from the Fermi level, and states are counted down to −17 eV. A shell may have gaps between its marks, so its centre is a mean and needn't be a level. Weight in a distant band can pull a mark far out, and the centre too.", "Densities of states are of both spins, and are converged to about 5%, except beside narrow peaks and in dips. Those at the Fermi level are averaged over about 0.1 eV, so beside a steep edge they take in its tail.", "The rest of the states lies in shells that aren't named, such as most elements' outer s, or in no orbital, as between the atoms. Most metals' empty p shells aren't projected on, so their neighbours' counts and shares take in part of that weight."], "values": {"filled_shells": {"Zr 4d": {"electrons_per_atom": 3.1, "centre_eV": -1.37, "lower_mark_eV": -4.0, "upper_mark_eV": -0.3}, "Ge 4s": {"electrons_per_atom": 1.3, "centre_eV": -8.86, "lower_mark_eV": -9.4, "upper_mark_eV": -7.0}, "Ge 4p": {"electrons_per_atom": 3.1, "centre_eV": -2.74, "lower_mark_eV": -4.2, "upper_mark_eV": -1.2}}, "states_at_the_fermi_level_per_eV_per_atom": 0.99, "mean_states_per_eV_per_atom_in_ranges_from_the_fermi_level": {"−1.5 to 0 eV": 1.11, "−0.3 to 0 eV": 1.03, "0 to 0.3 eV": 0.83, "0 to 1.5 eV": 0.72}, "shares_at_the_fermi_level_percent": {"Zr 4d": 83, "Ge 4p": 5, "Ge 4s": 1, "the rest": 11}, "states_at_the_fermi_level_per_eV_per_atom_of_its_element": {"Zr 4d": 1.11, "Ge 4s": 0.022, "Ge 4p": 0.19}}, "structure": {"origin_choice": 2, "cell": {"a": 11.108, "c": 5.475}, "sites": [["Zr", "8g", 0.0342, 0.5701, 0.2425], ["Zr", "8g", 0.1106, 0.2229, 0.0287], ["Zr", "8g", 0.1434, 0.6682, 0.7174], ["Ge", "8g", 0.0454, 0.2083, 0.5371]], "relaxed_in": "r²SCAN", "starting_structure": "a calculated one from the Materials Project"}, "ground_state": {"method": "r²SCAN", "program": "our DFT code", "energy_above_hull_meV_per_atom": 8, "magnetic_order": "none"}, "notes_on_the_results": {"notes": ["Within 1.5 eV of the Fermi level the density of states, per eV and atom and averaged over about 0.1 eV, is highest (1.42) at −0.70 eV. It stays above half of that from −1.78 to +0.28 eV. Within 1.5 eV of the Fermi level it is lowest (0.48) at +1.15 eV."]}, "run_times": {"this_property": ["Our DFT code, r²SCAN single point with density of states (32 atoms, 112 k-points, 432-point k-mesh for the density of states): 2.1 min on 16 vCPUs (AMD EPYC)."]}}